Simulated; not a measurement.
{"formula": "AgGaS2", "space_group": "I-42d", "property": "surface energy and band edges", "of": {"face": "(1 0 1)", "terminations": ["S, with Ga at 0.43 Å beneath it as cut", "Ag, with S at 0.63 Å beneath it as cut"]}, "method": {"name": "r²SCAN on a slab, with HSE06 for the band edges that are marked so", "program": "dft", "known_error": "In our tests on ten faces, ionisation energies were on average 0.4 eV off in HSE06 and 0.8 in r²SCAN, and up to 1.1 and 1.7 too low (MgO), and seven faces' affinities 0.3 and 0.4 eV off on average, and up to 0.9 and 1.2; the surface energy is untested."}, "notes": ["The cut breaks 8.8 Ag–S (2.56 Å) and 2.9 Ga–S (2.29 Å) bonds per nm², for the two new faces together.", "The slab's two sides differ, so its energy and stress are their means, and any pair of numbers is in the order of the terminations.", "The slab is bare and stoichiometric. A learned potential (PET-OMat) chose its cut and starting positions, from which r²SCAN relaxed it, with its middle held. A reconstruction may have been missed.", "The remaining notes are on the crystal's structure and ground state.", "r²SCAN puts Cu's and Ag's filled d levels too high, so such a compound's gap is typically 0.6 to 1.1 eV too narrow, and can close."], "structure": {"cell": {"a": 5.756, "c": 10.392}, "sites": [["Ag", "4a", 0, 0, 0], ["Ga", "4b", 0, 0, 0.5], ["S", "8d", 0.2893, 0.25, 0.125]], "relaxed_in": "r²SCAN", "starting_structure": "a calculated one from the Materials Project", "slab": {"atoms": 32, "thickness_A": 20.1, "surface_cell": {"a": 5.76, "b": 6.6, "gamma": 115.9}}}, "values": {"mean_surface_energy_J_per_m2": 0.47, "ionisation_energy_eV": [6.14, 5.76], "electron_affinity_eV": [4.57, 4.19], "ionisation_energy_hse06_eV": [6.6, 6.2], "electron_affinity_hse06_eV": [4.35, 3.95], "mean_tensile_surface_stress_averaged_over_directions_N_per_m": -0.1, "outer_atoms_move_out_from_slab_middle_A": [{"S": -0.07}, {"Ag": -0.79}]}, "ground_state": {"method": "r²SCAN", "program": "dft", "energy_above_hull_meV_per_atom": 0, "magnetic_order": "none"}, "notes_on_the_results": {"notes": ["Relaxing forms new Ag–Ag bonds of 2.85 Å.", "Another cut of this face gives 0.47 J/m², as the mean of its two sides.", "The remaining notes are on the crystal's structure and ground state.", "The crystal's relaxation began in space group Cc with 8 atoms in the primitive cell, and ended within 0.03 Å of the higher symmetry of space group I-42d."]}, "run_times": {"this_property": ["The learned potential PET-OMat, screening and relaxations of candidate slabs, 3 runs (at most 128 atoms): from 64 s (1 face) to 6.3 min (13 faces) on 16 vCPUs (AMD EPYC), summing to 8.9 min.", "r²SCAN relaxation in a fixed cell, 8 runs (cell with vacuum): from 31 s (24 atoms, 9 k-points, 3 steps) to 7.0 min (72 atoms, 6 k-points, 5 steps) on 16 vCPUs, summing to 14 min.", "r²SCAN single point, 11 runs (cell with vacuum): from 12 s (24 atoms, 16 k-points) to 1.8 min (72 atoms, 8 k-points) on 16 vCPUs, summing to 6.4 min.", "r²SCAN single point, 6 runs: from 8 s (8 atoms, 96 k-points) to 20 s (24 atoms, 6 k-points, cell with vacuum) on 4 vCPUs (AMD EPYC), summing to 82 s.", "r²SCAN single point with band energies, 4 runs (cell with vacuum): from 64 s (32 atoms, 16 k-points, bands at 29 k-points) to 8.3 min (72 atoms, 8 k-points, bands at 22 k-points) on 16 vCPUs (AMD EPYC), summing to 12 min.", "r²SCAN single point with band energies, 2 runs (8 atoms, bands at 1 k-point): 4 s (48 k-points) and 8 s (60 k-points) on 4 vCPUs (AMD EPYC).", "HSE06 single point with band energies (8 atoms, 60 k-points, bands at 1 k-point): 43 s on 16 vCPUs (Intel Xeon).", "HSE06 single point, 4 runs (cell with vacuum): from 89 s (24 atoms, 4 k-points) to 8.5 min (48 atoms, 3 k-points) on 16 vCPUs, summing to 15 min.", "Together these used 15 vCPU-hours.", "These runs were for 4 cuts of its faces together."]}}